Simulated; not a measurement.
{"formula": "YMgIn", "space_group": "P-62m", "property": "Seebeck coefficient against doping and temperature", "of": {"carriers": "electrons"}, "method": {"name": "Boltzmann equation at a constant relaxation time, on r²SCAN's bands with spin–orbit coupling", "program": "The DFT code and BoltzTraP2 26.3.1", "known_error": "In our tests on six undoped semimetals at 300 K, it had the wrong sign in four, and missed the measured coefficients by 9 to 177 μV/K. In later tests with the DFT code on ScAs and WSi₂, whose bands overlap by over 1 eV, it had the right signs, and missed their small coefficients by up to 7 μV/K. Our only test on a doped crystal whose bands overlap by over 0.1 eV in r²SCAN was Cu₃SbSe₄, which is really a semiconductor, and there it missed measured coefficients by up to 340 μV/K."}, "notes": ["BoltzTraP2 interpolated the bands from 624 k-points that symmetry leaves distinct, and misses further points near the edges by about 1 meV.", "Each mass is that of one parabolic band with as many electrons and the same conductivity or Seebeck coefficient. Those are of the electrons alone, and count the undoped crystal's own among them.", "The values without an axis are for grains of all orientations side by side.", "While one sign of carrier conducts, the coefficient depends on how the relaxation time changes with energy, and not on its length. The second set of values has scattering in proportion to the density of states, which in doped crystals missed measurements by more, nearly always falling short, and sometimes had the wrong sign. Among undoped semimetals it had the measured sign in CoSi, NbP, NbAs, TaAs and ScAs, but on r²SCAN's bands not in Fe₂VAl.", "Doping only moves the Fermi level in the static crystal's bands, which is crude at 10²¹ per cm³. Phonon drag and polarons are left out, and whether the crystal can be so doped or so heated isn't calculated."], "caution": "Some of these results are doubtful; see the notes after them.", "values": {"net_doping_per_cm3": [1e+18, 1e+19, 1e+20, 1e+21], "seebeck_coefficient_microvolt_per_K": {"300 K": [-14, -14, -14, -18], "600 K": [-24, -25, -26, -35], "900 K": [-24, -24, -28, -45]}, "seebeck_coefficient_with_scattering_by_density_of_states_microvolt_per_K": {"300 K": [11, 11, 13, 21], "600 K": [16, 17, 19, 34], "900 K": [15, 15, 18, 35]}, "seebeck_coefficient_by_axis_microvolt_per_K": {"a": {"300 K": [-2, -2, -4, -33], "600 K": [-10, -10, -15, -57], "900 K": [-15, -16, -22, -63]}, "c": {"300 K": [-22, -22, -21, -9], "600 K": [-35, -35, -35, -20], "900 K": [-31, -31, -32, -30]}}, "conductivity_over_relaxation_time_1e18_per_ohm_m_s": {"300 K": [54, 54, 56, 73], "600 K": [55, 55, 57, 73], "900 K": [57, 57, 59, 72]}, "conductivity_over_relaxation_time_by_axis_1e18_per_ohm_m_s": {"a": {"300 K": [33, 33, 34, 41], "600 K": [35, 35, 35, 46], "900 K": [39, 39, 39, 49]}, "c": {"300 K": [96, 96, 100, 140], "600 K": [94, 95, 99, 130], "900 K": [95, 95, 98, 120]}}, "undoped_seebeck_coefficient_microvolt_per_K": {"300 K": -14, "600 K": -24, "900 K": -24}, "undoped_seebeck_coefficient_with_scattering_by_density_of_states_microvolt_per_K": {"300 K": 11, "600 K": 16, "900 K": 15}, "undoped_seebeck_coefficient_by_axis_microvolt_per_K": {"a": {"300 K": -2, "600 K": -10, "900 K": -15}, "c": {"300 K": -22, "600 K": -35, "900 K": -31}}, "undoped_conductivity_over_relaxation_time_1e18_per_ohm_m_s": {"300 K": 54, "600 K": 55, "900 K": 57}, "undoped_conductivity_over_relaxation_time_by_axis_1e18_per_ohm_m_s": {"a": {"300 K": 33, "600 K": 35, "900 K": 39}, "c": {"300 K": 96, "600 K": 94, "900 K": 95}}, "undoped_carriers_of_each_sign_per_cm3": {"300 K": 3e+20, "600 K": 3.5e+20, "900 K": 4.4e+20}, "fermi_level_above_the_conduction_band_bottom_eV": {"300 K": [0.18, 0.18, 0.2, 0.32], "600 K": [0.17, 0.17, 0.19, 0.31], "900 K": [0.15, 0.15, 0.17, 0.28]}, "conductivity_mass_in_electron_masses": {"300 K": [0.28, 0.28, 0.3, 0.52], "600 K": [0.33, 0.33, 0.35, 0.56], "900 K": [0.42, 0.42, 0.44, 0.62]}, "seebeck_mass_in_electron_masses": {"300 K": [0.66, 0.67, 0.7, 1.1], "600 K": [0.76, 0.76, 0.8, 1.1], "900 K": [0.91, 0.91, 0.93, 1.2]}, "highest_power_factor_over_relaxation_time_1e10_W_per_m_K2_s": {"300 K": 2.4, "600 K": 9.2, "900 K": 14}, "doping_at_that_power_factor_per_cm3": {"300 K": 1e+21, "600 K": 1e+21, "900 K": 1e+21}, "seebeck_coefficient_at_that_power_factor_microvolt_per_K": {"300 K": -18, "600 K": -35, "900 K": -45}, "overlap_of_these_bands_eV": 0.68}, "structure": {"cell": {"a": 7.523, "c": 4.666}, "sites": [["Y", "3f", 0.4341, 0, 0], ["Mg", "3g", 0.7587, 0, 0.5], ["In", "1a", 0, 0, 0], ["In", "2d", "1/3", "2/3", 0.5]], "relaxed_in": "r²SCAN", "starting_structure": "a calculated one from the Materials Project"}, "ground_state": {"method": "r²SCAN", "program": "dft", "energy_above_hull_meV_per_atom": 0, "magnetic_order": "none"}, "notes_on_the_results": {"notes": ["The undoped crystal's own electrons and holes change the coefficient by 10 μV/K or more up to 10²¹ per cm³ at 300 K, up to 10²¹ at 600 K and up to 10²¹ at 900 K, and the second set's often at heavier doping and lower temperature too. Those values hang on the overlap, and on giving electrons and holes the same relaxation time. r²SCAN can close a real gap. HSE06 gives these bands no gap.", "The bands have an overlap of 0.68 eV, against an overlap of 0.69 eV without spin–orbit coupling. A narrow gap or an overlap can change much with the method, and these results with it.", "Within 0.3 eV of their bottom, the conduction bands have minima at a point near k = (0.3, 0.05, 0) (one valley), at A (one valley, 0.11 eV higher), at A (one valley, 0.15 eV higher) and at a point near k = (0.5, 0, 0.26) (6 valleys, 0.27 eV higher). Here k is in the reciprocal axes of the conventional cell. Valleys with a barrier of under 15 meV between them count as one.", "If the real crystal has a gap, even HSE06 may leave it too narrow or closed, since the structure was relaxed without one, which can move the bonds that set it.", "The undoped values hang on the overlap, and the coefficient above all on the assumption that electrons and holes have the same relaxation time. At 300, 600 and 900 K the two sets disagree even in its sign, so the bands alone don't settle it.", "The highest power factor is sought among the dopings of 10¹⁷ to 10²¹ per cm³ that give the coefficient the carriers' own sign, and leave the Fermi level within 0.5 eV of the overlap. At 300, 600 and 900 K it is still rising at one of those limits. At 300, 600 and 900 K its coefficient is under 100 μV/K in size, so the carriers' own conduction of heat would leave a poor thermoelectric."]}, "run_times": {"this_property": ["r²SCAN+SOC single point with band energies, 4 runs (9 atoms, 324 k-points): from 20 s (bands at 25 k-points) to 90 s (bands at 249 k-points) on 16 vCPUs (AMD EPYC), summing to 3.8 min.", "BoltzTraP2, band interpolation and Boltzmann transport (9 atoms, 26 bands, 624 irreducible k-points): 26 s on 4 vCPUs (Intel Xeon).", "BoltzTraP2, band interpolation and search for valleys (9 atoms, 26 bands, 624 irreducible k-points): 17 s on 4 vCPUs (Intel Xeon).", "Together these used 63 vCPU-minutes."]}}